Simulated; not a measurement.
{"defect": "a vacancy of O", "passivant": "F", "place": "2.1 Å into the amorphous HfO₂ from interface 1, monolayer MoS₂ under amorphous HfO₂", "stack": "amorphous HfO₂ on monolayer MoS₂", "series": ["the passivants of one O vacancy (at O124, a vacancy of O) in a stack of amorphous HfO₂ on monolayer MoS₂, by the passivant", "F at the O vacancy of amorphous HfO₂ in a stack of amorphous HfO₂ on monolayer MoS₂, by its depth at interface 1, monolayer MoS₂ under amorphous HfO₂"], "model": "The clean cell has 198 atoms and is 12.7 × 11.0 Å in the plane. It repeats 6 Å of monolayer MoS₂ and 13 Å of amorphous HfO₂, with no vacuum. The periodic stack alternates unstrained monolayer MoS₂ with amorphous HfO₂, whose outermost O atoms are 11 Å apart, across van der Waals gaps. One S atom has a weak bond of 2.9 Å to an exposed Hf. The oxide's faces have 2.9 hydroxyl groups per nm². The oxide was melted and quenched alone, between flat walls, on the learned potential NEP89, and then annealed on the learned potential PET-MAD, while a restraint kept the film from polarising along the normal. This one was chosen from 8 that r²SCAN+rVV10 relaxed, by their energies, gaps, built-in fields and odd coordinations. r²SCAN+rVV10 aged it by keeping whichever of 252 local disturbances lowered it without ordering the glass further, and relaxed its atoms and its period. It is one model of many possible local structures.", "method": "Plane-wave PAW DFT in our DFT code, with waves that fade out about a cutoff of 510 eV and end at 561, the one k-point (¼, ¼, ¼) and 0.01 eV of Gaussian smearing. The meta-GGA r²SCAN and the screened hybrid HSE06 each relaxed all the atoms, at a fixed lattice. In this stack r²SCAN has rVV10 and HSE06 has D3(BJ), and the others have no dispersion. In the model that corrects for periodic images, the sheet has its bulk crystal's permittivities over one layer's spacing, and a further 0.6 Å of vacuum, with smoothed edges, parts it from the insulator on each side. That width was fitted to the far atoms' potentials in 58 charged states of such stacks with glasses, and in five with h-BN. The learned potential PET-MAD, which knows no charge, relaxed 36 starts of the bare defect and 42 with the passivant, and proposed their forms. Rough neutral single points, and then the relaxed states' orbitals, suggested which charges could be stable with the Fermi level between about -0.8 and 3.7 eV on HSE06's scale below. No charge past ±4 was tried, nor past ±2 in a cell that differs from the clean one only by an O atom or an added H. r²SCAN relaxed the likeliest forms, and any that were built by rule, with the charge +2, +1 or 0 when bare and +1 or 0 with the passivant. In each charge that the bare defect or the passivated one held, it also relaxed any new form among the lowest two that another learned potential found from those forms and 32 or more distortions. For the bare and the passivated defect that search had two rounds, whose starts and forms are counted together, repeats included. The second had more and other distortions, and handed up to twice as many forms to r²SCAN. HSE06 relaxed the lowest of them, and further starts. Each charge's lowest state was then solved again with a free spin and a search for lower electronic states. A charge counts only if it stays at the defect, and its periodic images are removed by this study's own solution of Komsa and Pasquarello's model for layered dielectrics. The single points are only of the charges that HSE06 holds. So small a cell can't show a shallow level. A layer's band edges are calculated apart, in the same functional on a k-mesh, and lined up by the potential at its inner atoms. They are the bulk material's, and lack a thin layer's confinement, though a monolayer's are those of the lone sheet. A crystal's have r²SCAN's shift from spin–orbit coupling, which nothing else has, and a glass's lie in the tails of its bands. No energy has vibrations or temperature.", "known_errors": "Against 10 measured activation energies of H₂'s reaction with dangling bonds and of the H's loss, with zero-point terms, HSE06 was 0.35 eV off on average (16% of their size). That missed our marks, but beat predicting no change between like cases. The others' mean misses were: HISS 0.36 eV (17%), r²SCAN 0.39 eV (18%). At the Si and Ge of a channel, its barriers counted from H₂ in the gas were on average 0.33 eV too low (21%), and its energies to free an H atom 0.48 eV too high (18%). Some of the measured barriers count from H₂ dissolved in the oxide, which could move that first error by 0.1 eV (6%) either way. Those are all in Si, SiGe, SiC or SiO₂, and no other material's, passivant's or step's energy was checked. r²SCAN's anharmonic X–H stretches were on average 2.6% from 12 measured ones, some of them on free surfaces. That failed our check, as it did no better between like cases than predicting no change. Against 10 measured levels of dangling bonds at Si and SiC under SiO₂, HSE06 was 0.58 eV off on average (28% of the gap). That failed our check, as it did no better between like cases than predicting no change. On Si its +1/0 levels were on average 0.31 eV too low (28%), and its 0/−1 levels 0.13 eV too high (12%). On SiC those of a C adatom over a second-layer C, which may not be the measured centre, were 2.01 eV too high (62%). Against 46 measured levels of main-group defects in bulk crystals, placed in the middle of such stacks' channels, HSE06 gave a value for 43, and was 0.13 eV off on average (7% of the gap). That missed our marks, but beat predicting no change between like cases. Against 24 measured levels of transition metals placed likewise, HSE06 was 0.18 eV off on average (13% of the gap). That passed our check. Against 9 measured levels in insulators, which are less surely assigned, HSE06 gave a value for 7, and was 0.54 eV off on average (8% of the insulator's calculated gap), mostly too low. That missed our marks, but beat predicting no change between like cases. Against 36 measured valence offsets at insulators, HSE06 was 0.73 eV off on average (36% of their size), mostly too low. That missed our marks, but beat predicting no change between like cases. HSE06's isotropic hyperfine couplings were a median of 22% from 9 measured ones. That missed our marks, but beat predicting no change between like cases. A 4×4 k-mesh moved r²SCAN's formation energies of seven defects by up to 0.03 eV (about 1%) in a stack on Si that is 12 Å wide, and a Si vacancy's by 0.18 eV (about 5%) in one of 11 Å. The search for forms had one round unless the method says two, and it can miss a lower one, above all in a glass. After one round, a harder search put some charge over 0.1 eV lower in r²SCAN in 18 of 70 random defects, by 0.55 eV on average (19% of those formation energies) and up to 1.3. After two, a third round did so in 8 of 50 others, by 0.47 eV on average (23% of those formation energies) and up to 1.0. A state with fewer than two unpaired electrons had our DFT code's light search for lower electronic states, and its standard one lowered none of 180 such states. In 139 defects, VASP's r²SCAN levels on the same structures differed by 0.02 eV on average (0.8% of the first layer's HSE06 gap). In 73 cases drawn at random, a wider search from another seed found a passivated form over 0.1 eV lower in r²SCAN for 21, by up to 3.44 eV (74% of its binding energy). In 69 cases, VASP's r²SCAN binding energy on the same structures differed by 0.03 eV on average (0.5%).", "notes": ["The lone interstitial: In HSE06's charge −1 it brings the new bonds Hf56–F199, Hf83–F199, Hf91–O153 and Hf93–O130.", "Bare: In charge +2 the atoms ended in different forms in HSE06 and r²SCAN, so part of their difference is one of structure.", "Bare: No vacancy was annealed. An ionic glass can close up around an ionised one, so charge +2 may reach lower forms, which would raise its levels. In two bulk cells of amorphous IGZO, anneals gained 0.5 to 0.9 eV, though much of that may have been the glass's own ageing.", "Bare: None of the other charges that were tried gave HSE06 a deep level in that range. This cell can't show a shallow level.", "Bare: The defect may have further levels in its own layer's wider gap, since a charge whose orbital lies in the bands of monolayer MoS₂ can't be kept on it here.", "With the passivant: Other charges were tried only in r²SCAN, which gave none that HSE06 took up. This cell can't show a shallow level.", "With the passivant: The defect may have further levels in its own layer's wider gap, since a charge whose orbital lies in the bands of monolayer MoS₂ can't be kept on it here."], "conventions": "Edges, levels and orbitals count from each functional's own valence edge of monolayer MoS₂, where that layer comes nearest to the bare defect, though a lone interstitial inside that layer counts from the edge at its own place. A built-in field makes that edge vary with depth, which moves any energy that changes the charge. A binding energy is what it takes to remove the passivant, and a reaction energy is negative where passivation gives energy off. An energy at an edge or at mid-gap has the Fermi level there in monolayer MoS₂, and each defect in its lowest held charge. Atoms keep their numbers in the clean stack, added ones follow those, and z runs across the layers. Each near atom is at its periodic image nearest the defect, so a bond may cross the cell's edge. An IAO charge is an atom's charge in our DFT code's intrinsic atomic orbitals.", "band_edges_eV": {"HSE06": {"monolayer MoS₂": {"valence": 0.0, "conduction": 2.12}, "amorphous HfO₂": {"valence": -0.83, "conduction": 4.72}}, "HISS": {"monolayer MoS₂": {"valence": 0.0, "conduction": 2.14}, "amorphous HfO₂": {"valence": -1.27, "conduction": 5.09}}, "TASK": {"monolayer MoS₂": {"valence": 0.0, "conduction": 1.76}, "amorphous HfO₂": {"valence": -0.37, "conduction": 4.95}}, "r²SCAN": {"monolayer MoS₂": {"valence": 0.0, "conduction": 1.73}, "amorphous HfO₂": {"valence": -0.43, "conduction": 3.99}}}, "binding_energy_eV": {"against a free F atom": {"at the valence edge": {"HSE06": 3.5, "HISS": 3.38, "r²SCAN": 4.18}, "at mid-gap": {"HSE06": 4.56, "HISS": 4.45, "r²SCAN": 5.05}, "at the conduction edge": {"HSE06": 5.62, "HISS": 5.52, "r²SCAN": 5.91}}, "against interstitial F, as found at one place 5.1 Å into the amorphous HfO₂": {"at the valence edge, where HSE06 gives that the charge −1": {"HSE06": 2.23, "r²SCAN": 2.17}, "at mid-gap, where HSE06 gives that the charge −1": {"HSE06": 2.23, "r²SCAN": 2.17}, "at the conduction edge, where HSE06 gives that the charge −1": {"HSE06": 2.23, "r²SCAN": 2.17}}}, "reaction_energy_at_mid-gap_eV": {"exchanging atoms with F₂ molecules": {"HSE06": -3.78, "HISS": -3.8, "r²SCAN": -4.18}, "from HF, giving off 1/2 H₂": {"HSE06": -0.88, "HISS": -0.76, "r²SCAN": -1.37}}, "effect on the gap of monolayer MoS₂": {"bare, it has the charge +2 across the gap, as a fixed charge or an ionised donor; with the passivant, it has the charge +1 across the gap, as a fixed charge or an ionised donor": ["HSE06", "HISS", "r²SCAN"]}, "lowest_held_charges_as_the_Fermi_level_rises_through_that_gap": {"bare": {"HSE06": ["+2"], "HISS": ["+2"], "TASK": ["+2"], "r²SCAN": ["+2"]}, "passivated": {"HSE06": ["+1"], "HISS": ["+1"], "r²SCAN": ["+1"]}}, "charge_transition_levels_eV": {"bare": "No deep level was found.", "passivated": "No deep level was found."}, "agreement_of_the_functionals": {"spread_of_the_binding_energy_at_mid-gap": "0.60 eV, or 13% of HSE06's binding energy", "all_give_the_reaction_with_the_elements_one_sign": true, "all_give_one_effect_on_the_gap": true}, "bare_at_mid-gap_in_HSE06": [{"charge": "+2", "net_spin_moment_mu_B": 0, "atoms": [{"atom": "Hf53", "bonds_angstrom": {"O183": 1.927, "O110": 2.003, "O157": 2.016, "O120": 2.11, "O155": 2.297, "O180": 2.714}, "iao_charge": 1.58, "iao_charge_in_the_clean_stack": 1.6}, {"atom": "Hf73", "bonds_angstrom": {"O105": 1.957, "O178": 1.964, "O157": 1.987, "O170": 1.99, "O141": 2.231}, "iao_charge": 1.5, "iao_charge_in_the_clean_stack": 1.51}, {"atom": "Hf69", "bonds_angstrom": {"O160": 1.927, "O129": 1.999, "O190": 1.999, "O178": 2.098, "O166": 2.126}, "iao_charge": 1.55, "iao_charge_in_the_clean_stack": 1.56}, {"atom": "Hf60", "bonds_angstrom": {"O161": 1.948, "O170": 2.071, "O172": 2.089, "O126": 2.117, "O137": 2.134, "O169": 2.173}, "iao_charge": 1.53, "iao_charge_in_the_clean_stack": 1.52}, {"atom": "O157", "bonds_angstrom": {"Hf73": 1.987, "Hf53": 2.016}, "bond_angles_degrees": [153.4], "iao_charge": -0.79, "iao_charge_in_the_clean_stack": -0.81}, {"atom": "Hf93", "bonds_angstrom": {"O105": 2.074, "O110": 2.081, "O104": 2.091, "O102": 2.11, "O172": 2.114, "O180": 2.222, "O130": 2.412}, "iao_charge": 1.52, "iao_charge_in_the_clean_stack": 1.49}], "distances_across_the_defect_angstrom": {"Hf73–Hf69": 3.58, "Hf53–Hf73": 3.9, "Hf53–Hf69": 4.81}, "new_bonds_angstrom": {"Hf53–O180": 2.71, "Hf93–O130": 2.41}, "broken_bonds_angstrom": {"Hf60–O157": 3.12, "Hf93–O157": 2.94}, "largest_move_of_a_host_atom_angstrom": {"within 5 Å": 0.96, "beyond": 1.19}, "included_correction_for_periodic_images_eV": 0.19}], "passivated_in_HSE06": [{"charge": "+1", "net_spin_moment_mu_B": 0, "atoms": [{"atom": "F199", "bonds_angstrom": {"Hf73": 2.246, "Hf69": 2.272, "Hf53": 2.386}, "bond_angles_degrees": [96.2, 105.8, 150.6], "iao_charge": -0.52}], "new_bonds_angstrom": {"Hf53–F199": 2.39, "Hf69–F199": 2.27, "Hf73–F199": 2.25}, "largest_move_of_a_host_atom_angstrom": {"within 5 Å": 0.23, "beyond": 0.08}, "included_correction_for_periodic_images_eV": 0.05, "near_atoms_angstrom": {"F199": [0.0, 0.0, 0.0], "Hf73": [0.89, -1.97, 0.6], "Hf69": [-2.17, -0.68, 0.06], "Hf53": [1.68, 1.63, 0.45], "O178": [-0.8, -2.26, -0.41], "O157": [2.3, -0.42, 0.9], "O183": [0.29, 2.71, -0.44], "O110": [0.87, 1.48, 2.23], "O160": [-2.6, 0.9, -1.01], "O129": [-1.93, -0.94, 2.04], "O105": [0.69, -1.53, 2.5], "O95": [-2.13, 2.11, 1.34], "S7": [-0.6, 0.27, -3.63], "Hf93": [1.98, -0.03, 3.15], "Hf77": [-1.45, 3.59, 0.04], "O170": [2.48, -3.13, 0.22], "O190": [-3.22, -2.37, -0.35]}}], "higher_forms_with_the_passivant": {"charge +1": {"HSE06": [{"eV_higher": 0.11, "net_spin_moment_mu_B": 0, "new_bonds_angstrom": {"Hf52–O143": 2.41, "Hf53–F199": 2.43, "Hf58–O159": 2.49, "Hf69–F199": 2.3, "Hf73–O129": 2.28, "Hf73–F199": 2.21, "Hf93–O130": 2.49}, "broken_bonds_angstrom": {"Hf83–O129": 3.25}}], "r²SCAN": [{"eV_higher": 0.11, "net_spin_moment_mu_B": 0, "new_bonds_angstrom": {"Hf53–F199": 2.4, "Hf54–O105": 2.82, "Hf58–O159": 2.47, "Hf69–F199": 2.29, "Hf73–O129": 2.3, "Hf73–F199": 2.21, "Hf93–O130": 2.52}, "broken_bonds_angstrom": {"Hf83–O129": 3.24}}]}}, "charges_tried_and_not_held_with_the_passivant": {"r²SCAN": {"0": "an electron lay in the stack's own empty states, wholly or in part"}}, "run_times": ["r²SCAN relaxation in our DFT code, 20 runs (197 to 199 atoms): 98 to 1,335 s each on 16 vCPUs (AMD EPYC, Intel Xeon).", "search of the defect's forms with the learned potential PET-MAD, 6 runs (197 to 199 atoms): 118 to 504 s each on 16 vCPUs (AMD EPYC).", "r²SCAN single point with a search for lower states in our DFT code, 4 runs (197 to 199 atoms): 414 to 873 s each on 16 vCPUs (AMD EPYC, Intel Xeon).", "r²SCAN rough single points on the proposed forms in our DFT code, 10 runs (197 to 199 atoms): 34 to 201 s each on 16 vCPUs (AMD EPYC, AMD EPYC 9755, Intel Xeon, Intel Xeon 6975P-C).", "relaxations with a learned potential, and not DFT, 6 runs (197 to 199 atoms): 5 to 18 s each on one shared H100.", "HSE06 relaxation in our DFT code, 5 runs (197 to 199 atoms): 492 to 2,270 s each on 16 vCPUs (AMD EPYC, Intel Xeon).", "HSE06 single point with a search for lower states in our DFT code, 2 runs (197 to 198 atoms): 53 to 58 s each on one H200.", "HISS single point with a search for lower states in our DFT code (197 atoms): 78 s on one H200.", "HISS single point with a search for lower states in our DFT code, 2 runs (198 atoms): 91 to 92 s each on one H100.", "TASK single point with a search for lower states in our DFT code, 2 runs (197 to 198 atoms): 451 to 770 s each on 16 vCPUs (AMD EPYC).", "r²SCAN relaxation in our DFT code, 6 runs (198 atoms): 15 to 28 s each on one H100.", "r²SCAN single point with a search for lower states in our DFT code (198 atoms): 29 s on one H100.", "HSE06 relaxation in our DFT code, 3 runs (198 to 199 atoms): 23 to 29 s each on one H100.", "HSE06 single point with a search for lower states in our DFT code (198 atoms): 61 s on one H100.", "HSE06 single point with a search for lower states in our DFT code (199 atoms): 1,063 s on 32 vCPUs (AMD EPYC)."]}